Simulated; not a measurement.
{"formula": "LaIr2In7", "space_group": "I4/mmm", "property": "Bader charges", "method": {"name": "r²SCAN, with Bader's analysis of the density", "program": "our DFT code", "known_error": "In our tests on over 100 crystals, our DFT code's and VASP's mean charges of an element differed by 0.01 e in the median, and by about 0.3 e at most, in perchlorates, where our DFT code's match a calculation with all the electrons."}, "notes": ["Sites are numbered by element in the order of the structure's list, and are given only where an element's atoms differ by 0.05 e or more.", "A Bader charge is not an oxidation state: in a salt it's usually smaller, and in an alloy it also counts how the atoms share the space.", "Our own script averages the atoms' charges, and gives any maximum of the density on a bond between two like atoms of a non-metal or metalloid to those atoms.", "Electrons between the atoms, as in an electride, count as an atom's unless the density has a maximum there.", "The values leave out spin–orbit coupling."], "values": {"mean_charges_e": {"La": 1.26, "Ir": -1.36, "In": 0.21}, "charges_of_unlike_sites_e": {"In1": -0.53, "In2": 0.62, "In3": 0.18}, "mean_basin_volumes_Å3": {"La": 22.9, "Ir": 25.6, "In": 23.0}}, "structure": {"cell": {"a": 4.626, "c": 21.972}, "sites": [["La", "2a", 0, 0, 0], ["Ir", "4e", 0, 0, 0.1749], ["In", "2b", 0, 0, 0.5], ["In", "4d", 0, 0.5, 0.25], ["In", "8g", 0, 0.5, 0.1112]], "relaxed_in": "r²SCAN", "starting_structure": "a calculated one, made by putting other elements into a structure from the Materials Project or the Crystallography Open Database and relaxing it with the learned potential PET-OMat"}, "ground_state": {"method": "r²SCAN", "program": "our DFT code", "energy_above_hull_meV_per_atom": 30, "magnetic_order": "none"}, "run_times": {"this_property": ["Our DFT code, r²SCAN single point with Bader charges (10 atoms, 512 k-points): 35 s on 4 vCPUs (AMD EPYC)."]}}